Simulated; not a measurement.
{"formula": "BaCu", "space_group": "Pnma", "property": "optical response and colour of a metal", "method": {"name": "r²SCAN", "program": "dft", "known_error": "In our tests on 21 metals, its reflectance near 633 nm missed the measured one by 4 percentage points in the median, but by 19 to 28 in copper, TiN and AuAl₂, and in an earlier test by 38 in VN."}, "notes": ["The spectrum is that of independent particles, without local fields or spin–orbit coupling. The free electrons' damping isn't calculated, but taken as 0.1 eV. The transitions between bands are smeared by 0.1 eV, and their lifetimes, which would smooth peaks and dips, are left out.", "A reflectance is a flat surface's at normal incidence, and the colour is that of its mirror reflection in daylight. They and ε are means over polarisations. The film is free-standing and has that mean ε, and the sunlight is AM1.5G. The sphere is far smaller than the wavelength, and a value for a range is a mean over photon energy.", "r²SCAN puts the filled d bands of Cu too high, so any transitions from them begin too low, in a true metal by some tenths of an eV.", "The lowest plasmon is taken as the first energy at which ε₁ rises through zero with an ε₂ under 2, or under 5 if that zero is sharp. The strongest peak of energy loss can lie far higher."], "caution": "The crystal's structure or ground state is in some doubt; see the notes after the results.", "values": {"unscreened_plasma_energy_of_free_electrons_eV": 2.44, "least_unscreened_plasma_energy_over_polarisations_eV": 2.15, "polarisation_of_plasmon_and_onset": "along b", "lowest_plasmon_eV": 6.75, "interband_onset_eV": null, "reflectance_percent": {"450 nm": 44, "550 nm": 55, "633 nm": 57, "650 nm": 57}, "permittivity_at_633_nm": {"ε1": -6.0, "ε2": 11}, "interband_ε2": {"0.5 eV": 46, "0.75 eV": 43, "1 eV": 30, "1.25 eV": 23, "1.5 eV": 16, "2 eV": 10, "3 eV": 5.0, "5 eV": 2.0}, "plasmonic_quality_−ε1/ε2_at_633_nm": 0.55, "colour_CIELAB": {"L*": 79, "a*": -1, "b*": 12, "C*": 12}, "sunlight_absorbed_by_an_opaque_piece_percent": 43, "daylight_through_a_10_nm_film_percent": 46, "width_of_hyperbolic_range_eV": 0.0, "absorption_of_a_small_sphere_in_water_um2_per_um3": {"400 to 700 nm": 35, "700 to 1350 nm": 7.3}, "mean_interband_ε2_from_800_to_2500_nm": 31}, "structure": {"cell": {"a": 8.36, "b": 4.434, "c": 7.601}, "sites": [["Ba", "4c", 0.193, 0.25, 0.1834], ["Cu", "4c", 0.017, 0.25, 0.5631]], "relaxed_in": "r²SCAN", "starting_structure": "a guess, made by putting other elements into another crystal's structure, and relaxing or resizing it with learned potentials"}, "ground_state": {"method": "r²SCAN", "program": "dft", "energy_above_hull_meV_per_atom": 46, "magnetic_order": "none"}, "notes_on_the_results": {"notes": ["The free electrons' plasma energy is 2.44 eV (2.1 along a, 2.7 along b and 2.4 along c). The plasmon is given for light polarised along b, where the crystal conducts best. With the transitions between bands, the lowest plasmon lies at 6.75 eV, where that polarisation's ε₁ rises through zero and ε₂, with the free electrons' part, is 1.1. By axis, the lowest plasmons are: 7.76 eV (a zero at 0.41 eV is too damped) along a, 6.75 eV along b and 7.36 eV (a zero at 0.48 eV is too damped) along c.", "For light polarised along b, the ε₂ of the transitions between bands is already over 1 at 0.3 eV, the lowest energy that is looked at, so no onset is given. A clear window, in which it stays under 1 just above the plasmon, is looked for only where the plasmon lies under 5 eV.", "At 633 nm, by axis, ε is −4.1 + 11i along a, −9.7 + 14i along b and −4.2 + 7.4i along c. Depending on the polarisation, it reflects 53% along a, 65% along b and 53% along c, a contrast of 12 points.", "Between 0.5 and 5 eV, a small sphere of it in water absorbs with its most prominent peak at 4.88 eV, where its cross-section for each volume is 129 μm² per μm³ and ε is −1.7 + 2.6i for the polarisation that absorbs most. The sphere's plasmon needs ε₁ near −3.5 and a small ε₂.", "From 6.75 eV to 7.76 eV, ε₁ is negative for one polarisation and positive for another, and that is the widest of several such stretches. But to count as hyperbolic it has to be larger in size than ε₂ in both, and no such range is 0.05 eV wide. Within that stretch it comes nearest at 7.28 eV, where ε is −0.29 + 1.1i along a, 0.24 + 1.1i along b and −0.08 + 1.3i along c.", "The remaining notes are on the crystal's structure and ground state.", "The crystal's relaxation moved far from the starting structure.", "The crystal lies 46 meV per atom above another structure of this formula, one from the Materials Project in space group P6_3/mmc."]}, "run_times": {"this_property": ["r²SCAN single point with independent-particle optics (8 atoms, 224 k-points, 112-point k-mesh for the optics, 155 bands, k·p interpolation between the k-points): 73 s on 4 vCPUs (Intel Xeon)."]}}